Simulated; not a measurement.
{"title": "SiH₄(g) → SiH₃* + H*, at the two atoms of one dimer (bare Si and bare P) on Si(001)-2×1", "sort": "dissociative adsorption", "process": "epitaxy on Si from the vapour, or its doping, pretreatment or contamination", "equation": "SiH₄(g) → SiH₃* + H*", "surface": "Si(001)-2×1: rows of dimers, eight to a cell. It is clean. The site is the two atoms of one dimer (Si and P), which are bare. In the equation, * marks a group on the surface.", "molecules": ["silane"], "series": [{"series": "dissociative adsorption, as the site's atoms change (reaction: SiH₄(g) → SiH₃* + H*; crystal: Si; face: (001)-2×1; cover of the other sites: none; site: the two atoms of one dimer)", "what_changes": "the site's atoms", "here": "at the two atoms of one dimer (bare Si and bare P)"}, {"series": "dissociative adsorption, as the reaction changes (crystal: Si; face: (001)-2×1; cover of the other sites: none; at the two atoms of one dimer (bare Si and bare P))", "what_changes": "the reaction", "here": "SiH₄(g) → SiH₃* + H*"}], "method": {"slab": "The slab has 7 atomic layers, and was built at the bulk's r²SCAN+rVV10 lattice constants. Its lowest two layers are held, as is the underside's ending of H. The top's reconstruction and cover were chosen, and weren't tested against others. For this record DFT relaxed all but the 64 held atoms of the slab's 144 (Si₁₁₁PH₃₂), in a periodic cell of 15.37 by 15.37 Å at 90° (2.36 nm²) that is 25 Å high.", "dft": "Plane-wave PAW DFT in our DFT code, with a cutoff of 510 eV (around which the plane waves fade out), the single k-point (0.25, 0.25), Gaussian smearing of 0.02 eV and a dipole correction. Each gas is one molecule in a box, at the same cutoff. Structures were converged on r²SCAN+rVV10's own forces, to 0.03 eV/Å unless a doubt says otherwise, by our optimiser, in which a learned potential only chooses the next point. Each energy is then a single point with a search for lower electronic states, magnetic ones included. The values in HSE06-D3(BJ), rev-vdW-DF2 and RPBE are such single points on r²SCAN+rVV10's structures, and not those methods' own minima or saddles. RPBE has no dispersion term, so can put a state that dispersion binds, as it does a large adsorbed molecule, far too high.", "search": "Paths were searched with the potential PET-MAD (PET-MAD-S 1.6, learned from r²SCAN without spin), with D3(BJ) added. From 2 choices of reacting atoms it relaxed 299 poses with the bonds half made, tried to climb from 27 of them to saddles, and drove the bonds from 30 other starts, and found 34 paths, repeats included. The choices were of these sorts: SiH₃ goes to the Si atom and H to the P atom; SiH₃ goes to the P atom and H to the Si atom. Some of those tries were on this slab with its other bare atoms of group IV capped by H, since the potential can let them catch the fragments. A saddle from there was only a first guess on the bare slab. 5 of the lowest paths were then tried in DFT. The record gives one that runs downhill from the gas if there is one, and otherwise the lowest, preferring those without side reactions. Each saddle has a negative curvature in DFT, and was followed down on both sides. A lower path, or another reaction altogether, may exist. Any barrier between the gas and the path's start wasn't searched for in DFT.", "zero_point_terms": "They are harmonic, from the vibrations of 11 atoms at and around the reacting bonds, with all the others held. Each is for r²SCAN+rVV10's own states, and needn't suit a method whose value is between others.", "warnings": "The optimiser's points go through the program's interface for dynamics, which can warn of a trajectory's energy whenever the search jumps to an unrelated structure. A real change of electronic state at a given structure shows against its single point, and is then listed as a doubt."}, "known_errors": ["This sort of step missed our check against measurements. Against 3 measured activation energies of hydrides' and HCl's sticking on Si(001) and Ge(001), with zero-point terms added and the lowest of our mechanisms for each, r²SCAN+rVV10 was off by 0.33 eV on average (98% of their mean size), and too low in each. On the same structures the error was 0.26 eV (77%) in HSE06-D3(BJ), 0.21 eV (62%) in rev-vdW-DF2, 0.19 eV (57%) in RPBE. An apparent activation energy of sticking is only a rough measure of the saddle's energy from the gas.", "In 94 random steps of this kind, a second search with two to four times the tries found a path more than 0.1 eV lower, or one with no barrier, in 6, where barriers averaged 1.0 eV. Six slower ones hadn't ended, and neither search can find a mechanism that wasn't among its routes.", "On our structures, mostly of non-metals, VASP's single points repeated 133 of r²SCAN+rVV10's barriers to 0.008 eV on average (1% of their mean size), and 159 reaction energies to 0.012 eV (1%). A finer k-mesh moved such values by under 0.01 eV on average (under 1%), and by 0.17 eV at most.", "Energies are electronic ones, extrapolated to no smearing, with no zero-point, thermal or entropy terms and no spin–orbit coupling. They hold for this slab and coverage, and the slab's size wasn't varied for this case."], "reacting_bonds": {"site_and_mechanism": "SiH₃ goes to the P atom and H to the Si atom", "bonds_to_form": ["Si145–P12", "H146–Si11"], "bonds_to_break": ["Si145–H146"]}, "outcome": "One saddle was found on the path.", "values": [{"quantity": "barrier", "definition": "The energy of the saddle less that of the path's start.", "eV": {"r²SCAN+rVV10": 0.24, "HSE06-D3(BJ)": 0.2, "rev-vdW-DF2": 0.28, "RPBE": 0.32}, "agreement": "The slab's 3 methods with dispersion span 0.08 eV, or 33% of r²SCAN+rVV10's value.", "zero_point_term_to_add_eV": {"r²SCAN+rVV10": -0.01}}, {"quantity": "saddle's energy from the gas", "definition": "The energy of the saddle less that of the reactants apart. It's negative where the saddle lies below the gas's level.", "eV": {"r²SCAN+rVV10": 0.15, "HSE06-D3(BJ)": 0.09, "rev-vdW-DF2": 0.15, "RPBE": 0.56}, "agreement": "The slab's 3 methods with dispersion agree on the sign, and span 0.06 eV, or 40% of r²SCAN+rVV10's value. RPBE, without dispersion, has the same sign as r²SCAN+rVV10.", "zero_point_term_to_add_eV": {"r²SCAN+rVV10": 0.03}}, {"quantity": "reverse barrier", "definition": "The energy of the saddle less that of the path's end.", "eV": {"r²SCAN+rVV10": 1.7, "HSE06-D3(BJ)": 1.77, "rev-vdW-DF2": 1.63, "RPBE": 1.55}, "agreement": "The slab's 3 methods with dispersion span 0.14 eV, or 8% of r²SCAN+rVV10's value.", "zero_point_term_to_add_eV": {"r²SCAN+rVV10": -0.04}}, {"quantity": "largest rise", "definition": "Each method's own largest rise from one state to a later one, between the reactants and the products, among the states that it calculated. In r²SCAN+rVV10 it's from the path's start to the saddle.", "eV": {"r²SCAN+rVV10": 0.24, "HSE06-D3(BJ)": 0.2, "rev-vdW-DF2": 0.28, "RPBE": 0.56}, "agreement": "The slab's 3 methods with dispersion span 0.08 eV, or 33% of r²SCAN+rVV10's value.", "zero_point_term_to_add_eV": {"r²SCAN+rVV10": -0.01}}, {"quantity": "adsorption energy", "definition": "The energy of the path's start less that of the reactants apart. It's negative where the gas binds, before it reacts. Only places near the reacting sites were searched.", "eV": {"r²SCAN+rVV10": -0.1, "HSE06-D3(BJ)": -0.12, "rev-vdW-DF2": -0.14, "RPBE": 0.24}, "agreement": "The slab's 3 methods with dispersion agree on the sign, and span 0.04 eV. RPBE, without dispersion, has the opposite sign to r²SCAN+rVV10.", "zero_point_term_to_add_eV": {"r²SCAN+rVV10": 0.03}}, {"quantity": "reaction energy", "definition": "The energy of the path's end less that of the reactants apart. It's negative where the step releases energy. The product is the minimum in which this path ends, and may not be the lowest.", "eV": {"r²SCAN+rVV10": -1.56, "HSE06-D3(BJ)": -1.68, "rev-vdW-DF2": -1.48, "RPBE": -0.99}, "agreement": "The slab's 3 methods with dispersion agree on the sign, and span 0.20 eV, or 13% of r²SCAN+rVV10's value. RPBE, without dispersion, has the same sign as r²SCAN+rVV10.", "zero_point_term_to_add_eV": {"r²SCAN+rVV10": 0.06}}], "rate_constants": {"about": "log₁₀ of rates in s⁻¹ over one saddle at one site, by harmonic transition-state theory. Each takes its method's energies, and r²SCAN+rVV10's quantum vibrations of the atoms that the zero-point terms cover, with those under 50 cm⁻¹ raised to that. The spread is that of the methods with dispersion. It isn't the whole error, since tunnelling, other paths, anharmonic motion and the other atoms' entropy are left out. None is given where a barrier is too low for the theory, or from a molecule that the method binds by under 3kT. They haven't been checked against measurements, and aren't rates of growth or etching.", "tables": [{"of": "From the gas over the saddle. It's for a free site and an ideal gas at 1 Torr, and holds while adsorbed molecules mostly desorb again. None is given where they would mostly fill the site.", "rates": [{"celsius": 400, "log10_per_second": {"r²SCAN+rVV10": 1.4, "HSE06-D3(BJ)": 1.8, "rev-vdW-DF2": 1.4, "RPBE": -1.8}, "spread_in_decades": 0.4}, {"celsius": 600, "log10_per_second": {"r²SCAN+rVV10": 1.8, "HSE06-D3(BJ)": 2.1, "rev-vdW-DF2": 1.8, "RPBE": -0.6}, "spread_in_decades": 0.3}, {"celsius": 800, "log10_per_second": {"r²SCAN+rVV10": 2.1, "HSE06-D3(BJ)": 2.4, "rev-vdW-DF2": 2.1, "RPBE": 0.1}, "spread_in_decades": 0.3}, {"celsius": 1000, "log10_per_second": {"r²SCAN+rVV10": 2.3, "HSE06-D3(BJ)": 2.6, "rev-vdW-DF2": 2.3, "RPBE": 0.7}, "spread_in_decades": 0.3}]}, {"of": "Backwards from the path's end over the saddle.", "rates": [{"celsius": 400, "log10_per_second": {"r²SCAN+rVV10": 0.1, "HSE06-D3(BJ)": -0.4, "rev-vdW-DF2": 0.6, "RPBE": 1.2}, "spread_in_decades": 1.0}, {"celsius": 600, "log10_per_second": {"r²SCAN+rVV10": 3.0, "HSE06-D3(BJ)": 2.6, "rev-vdW-DF2": 3.4, "RPBE": 3.8}, "spread_in_decades": 0.8}, {"celsius": 800, "log10_per_second": {"r²SCAN+rVV10": 4.8, "HSE06-D3(BJ)": 4.5, "rev-vdW-DF2": 5.1, "RPBE": 5.5}, "spread_in_decades": 0.6}, {"celsius": 1000, "log10_per_second": {"r²SCAN+rVV10": 6.0, "HSE06-D3(BJ)": 5.8, "rev-vdW-DF2": 6.3, "RPBE": 6.6}, "spread_in_decades": 0.5}]}]}, "notes": ["HSE06-D3(BJ)'s values are less sure, since the program warned of the surface before the step, the path's start, the saddle and the path's end (dispersion reference change, gap may close)."], "states": {"about": "All of these are r²SCAN+rVV10's, unless a key names another method. An atom's number is its place in the cell, and a bonded neighbour is any atom within about 1.3 times the sum of the covalent radii, which at a saddle can be a mere contact. Energies count from the surface before the step, with any arriving gas far away. An imaginary wavenumber is from DFT's curvature along a direction that the optimiser's model gave, so its size is a lower limit. Stiff vibrations are the harmonic ones above 1300 cm⁻¹, of the atoms around the reacting bonds alone. Bader's charges are left out where their basins were doubtful, and on a slab with covalent bonds between like atoms, where their signs can mislead. Löwdin's are on another scale, and are too positive by the electrons that their orbitals miss, as their mean shows. Atoms' moments are Hirshfeld's. A slab's gap and edges are those of the whole thin slab at its k-points, surface states and underside included, so they aren't the material's own. Those points omit Γ, so they can overstate even the slab's gap, and serve only to compare states. Where a molecule has no bound empty level, its LUMO is a state of its box. The dipole is the whole cell's, and is positive where its positive end is on top.", "in_order": [{"state": "the surface before the step", "is": "a minimum", "bonded_neighbours_Å": {"Si11": "P12 2.30, Si23 2.36, Si27 2.36", "P12": "Si11 2.30, Si28 2.32, Si24 2.32"}, "loewdin_charges_e": {"Si11": 0.16, "P12": -0.16, "mean of all atoms": 0.04}, "moments_muB": {"cell": 1.0, "Si11": 0.55}, "gap_eV": {"r²SCAN+rVV10": 0.59, "HSE06-D3(BJ)": 0.95}, "band_edges_from_the_vacuum_eV": {"r²SCAN+rVV10": {"highest_filled": -5.33, "lowest_empty": -4.73}, "HSE06-D3(BJ)": {"highest_filled": -5.48, "lowest_empty": -4.53}}, "dipole_e_Å": -0.34}, {"state": "the arriving gas", "is": "a molecule of SiH₄", "lengths_Å": {"Si145–H146": 1.48}, "stiff_vibrations_per_cm": [2237, 2242, 2243, 2244], "bonded_neighbours_Å": {"Si145": "H148 1.48, H147 1.48, H146 1.48, H149 1.48", "H146": "Si145 1.48"}, "loewdin_charges_e": {"Si145": 0.56, "H146": -0.08, "mean of all atoms": 0.05}, "homo_lumo_gap_eV": {"r²SCAN+rVV10": 8.81, "HSE06-D3(BJ)": 9.0}}, {"state": "the path's start", "is": "a minimum", "energy_eV": -0.1, "lengths_Å": {"Si145–P12": 3.57, "H146–Si11": 1.82, "Si145–H146": 1.56}, "stiff_vibrations_per_cm": [1811, 2229, 2272, 2290], "bonded_neighbours_Å": {"Si11": "H146 1.82, P12 2.26, Si23 2.34, Si27 2.34", "P12": "Si11 2.26, Si28 2.33, Si24 2.33", "Si145": "H148 1.47, H149 1.47, H147 1.48, H146 1.56", "H146": "Si145 1.56, Si11 1.82"}, "loewdin_charges_e": {"Si11": 0.35, "P12": -0.18, "Si145": 0.67, "H146": -0.1, "mean of all atoms": 0.04}, "moments_muB": {"cell": -1.0, "Si7": -0.16, "Si4": -0.14, "Si15": -0.14}, "gap_eV": {"r²SCAN+rVV10": 0.13, "HSE06-D3(BJ)": 0.23}, "dipole_e_Å": 0.12}, {"state": "the saddle", "is": "a saddle", "energy_eV": 0.15, "lengths_Å": {"Si145–P12": 2.73, "H146–Si11": 1.6, "Si145–H146": 1.73}, "angles_deg": {"H146–Si145–P12": 76, "Si145–H146–Si11": 121}, "imaginary_wavenumber_per_cm": 181, "stiff_vibrations_per_cm": [1716, 2153, 2234, 2272], "bonded_neighbours_Å": {"Si11": "H146 1.60, P12 2.28, Si27 2.35, Si23 2.35, Si145 2.90", "P12": "Si11 2.28, Si28 2.33, Si24 2.33, Si145 2.73", "Si145": "H149 1.48, H148 1.48, H147 1.49, H146 1.73, P12 2.73, Si11 2.90", "H146": "Si11 1.60, Si145 1.73"}, "loewdin_charges_e": {"Si11": 0.33, "P12": -0.17, "Si145": 0.67, "H146": -0.07, "mean of all atoms": 0.04}, "moments_muB": {"cell": 1.0, "Si4": 0.17, "Si7": 0.13, "Si15": 0.12}, "gap_eV": {"r²SCAN+rVV10": 0.11, "HSE06-D3(BJ)": 0.19}, "dipole_e_Å": -0.03}, {"state": "the path's end", "is": "a minimum", "energy_eV": -1.56, "lengths_Å": {"Si145–P12": 2.26, "H146–Si11": 1.49, "Si145–H146": 3.42}, "stiff_vibrations_per_cm": [2170, 2218, 2246, 2255], "bonded_neighbours_Å": {"Si11": "H146 1.49, P12 2.34, Si23 2.36, Si27 2.36", "P12": "Si145 2.26, Si28 2.34, Si11 2.34, Si24 2.34", "Si145": "H147 1.48, H148 1.48, H149 1.48, P12 2.26", "H146": "Si11 1.49"}, "loewdin_charges_e": {"Si11": 0.27, "P12": -0.01, "Si145": 0.54, "H146": -0.04, "mean of all atoms": 0.04}, "moments_muB": {"cell": -1.0, "Si4": -0.18, "Si7": -0.13, "Si15": -0.13}, "gap_eV": {"r²SCAN+rVV10": 0.12, "HSE06-D3(BJ)": 0.19}, "dipole_e_Å": -0.06}]}, "structures": {"about": "Positions in Å of the reacting groups and the atoms that hold them, with the vacuum along +z. The slab is periodic in its plane, so two bonded atoms may be printed a cell apart. The minima and saddles are r²SCAN+rVV10's.", "the path's start": "Si11 8.70 7.69 14.60; P12 10.93 7.69 14.99; Si23 7.79 5.72 13.72; Si24 11.38 5.76 13.76; Si27 7.79 9.65 13.72; Si28 11.38 9.62 13.76; Si145 8.64 7.68 17.74; H146 8.07 7.69 16.30; H147 7.43 7.67 18.59; H148 9.44 6.44 17.86; H149 9.43 8.92 17.87", "the saddle": "Si11 8.64 7.69 14.68; P12 10.91 7.69 14.90; Si23 7.79 5.72 13.71; Si24 11.39 5.72 13.74; Si27 7.79 9.65 13.71; Si28 11.39 9.65 13.74; Si145 9.73 7.69 17.36; H146 8.39 7.69 16.26; H147 8.58 7.69 18.31; H148 10.45 6.42 17.57; H149 10.44 8.97 17.56", "the path's end": "Si11 8.50 7.69 14.90; P12 10.84 7.69 14.79; Si23 7.80 5.77 13.73; Si24 11.38 5.67 13.72; Si27 7.80 9.61 13.73; Si28 11.38 9.70 13.72; Si145 11.59 7.73 16.92; H146 8.21 7.69 16.37; H147 10.97 8.90 17.58; H148 11.18 6.47 17.58; H149 13.06 7.86 16.85"}, "run_times": ["relaxations with the learned potential PET-MAD and D3(BJ) (144 atoms): 82 s on 8 vCPUs (AMD EPYC).", "r²SCAN+rVV10 relaxation in our DFT code, with the learned potential PET-MAD choosing the steps, 6 runs (144 to 149 atoms): 198 to 727 s each on 16 vCPUs (AMD EPYC).", "r²SCAN+rVV10 single point in our DFT code, with a search for lower electronic states, 9 runs (144 to 149 atoms): 94 to 487 s each on 16 vCPUs (AMD EPYC).", "search for the step's paths with the learned potential PET-MAD and D3(BJ), 3 runs (149 to 163 atoms): 1,489 to 4,272 s each on 16 vCPUs (AMD EPYC, Intel Xeon).", "r²SCAN+rVV10 relaxation of a molecule in our DFT code, with the learned potential PET-MAD choosing the steps (5 atoms): 19 s on 8 vCPUs (AMD EPYC).", "r²SCAN+rVV10 single point of a molecule in our DFT code, with a search for lower electronic states (5 atoms): 20 s on 8 vCPUs (AMD EPYC).", "r²SCAN+rVV10 search for saddles and their ends in our DFT code, with the learned potential PET-MAD choosing the steps (149 atoms): 4,433 s on 16 vCPUs (AMD EPYC).", "rev-vdW-DF2 single point of a molecule in our DFT code, with a search for lower electronic states (5 atoms): 10 s on 8 vCPUs (AMD EPYC).", "RPBE single point of a molecule in our DFT code, with a search for lower electronic states (5 atoms): 6 s on 8 vCPUs (AMD EPYC).", "HSE06-D3(BJ) single point of a molecule in our DFT code, with a search for lower electronic states (5 atoms): 15 s on 8 vCPUs (AMD EPYC).", "rev-vdW-DF2 single point in our DFT code, with a search for lower electronic states (144 atoms): 79 s on 16 vCPUs (AMD EPYC).", "RPBE single point in our DFT code, with a search for lower electronic states (144 atoms): 67 s on 16 vCPUs (AMD EPYC).", "HSE06-D3(BJ) single point in our DFT code, with a search for lower electronic states (144 atoms): 19 s on one H200.", "rev-vdW-DF2 single points on 3 structures in our DFT code, with a search for lower electronic states (149 atoms): 858 s on 16 vCPUs (AMD EPYC).", "RPBE single points on 3 structures in our DFT code, with a search for lower electronic states (149 atoms): 641 s on 16 vCPUs (AMD EPYC).", "HSE06-D3(BJ) single points on 3 structures in our DFT code, with a search for lower electronic states (149 atoms): 70 s on one H200.", "r²SCAN+rVV10 force constants by finite differences in our DFT code, 4 runs (144 to 149 atoms): 728 to 2,405 s each on 16 vCPUs (AMD EPYC).", "r²SCAN+rVV10 force constants by finite differences in our DFT code (5 atoms): 48 s on 8 vCPUs (AMD EPYC)."]}